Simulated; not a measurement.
{"subject": "A step of wet etching: the Si–O bond of Si(OH)₃–OSiH₃, attacked in water by F⁻, with 4 further water molecules", "context": "The cluster is a free molecule that stands for one site of SiO₂, with no lattice to hold it. The etchant is met in ammonium fluoride and buffered HF. Clusters and etchants are crossed systematically, so this needn't be a workable etch, and one step's rate isn't a film's etch rate.", "cluster_smiles": "O[Si:1](O)(O)[O:2][SiH3]", "etchant_smiles": "[F-:3]", "numbered_atoms": "1 is the centre, 2 leaves it, and 3 or an atom like it attacks. Protons on N, O, S and halogens are free to move, so the names are of the starting forms.", "total_charge": -1, "method": {"search": "A learned potential (OrbMol-v2), with a correction for the solvent that we fitted to DFT, searched at random for the complexes, intermediates and saddles, with protons passing directly or by way of the other molecules. It kept only paths on which the named etchant breaks the named bond, though a water may bind the centre too, and which leave the cluster's other bonds whole. So an attack by another of the molecules, on another bond or on a capping group may be faster. Most of that search ran on a quicker network that we taught to copy the potential, which then refined the lowest. All structures are closed shells, so no path by way of radicals, or of the solid's own electrons and holes, was searched.", "structures_and_vibrations": "B3LYP-D4 in PySCF, in a C-PCM continuum of water with SMD's radii (but at least 2 Å for metals), then converged the lowest candidates, followed each saddle downhill to both its ends by relaxations in short steps, and gave the vibrations, by differences of its forces. Its basis is def2-SVP on H to F, and def2-TZVP on heavier atoms without the main groups' f functions, with diffuse functions on N, chalcogens and halogens. Every structure, vibration and energy here is from DFT or beyond. ", "energies": "Final energies are single points by PySCF, in the def2-TZVPD basis with density fitting, in SMD's continuum of water at 25 °C, with SMD18's radii for Br and I and at least 2 Å for each metal. Elements past Kr have def2's scalar-relativistic core potentials, and there is no other relativity, no spin–orbit coupling and no counterpoise correction. The second continuum is C-PCM, with 1.2 times the van der Waals radii (1.32 Å for H, and at least 2.4 Å for metals) and no surface tensions. The values in a vacuum are on the same structures. There most ions with two or more negative charges don't bind their last electrons, which only the basis holds in. CCSD(T) is a composite estimate of its basis limit in a vacuum, with ωB97M-V's solvation energy added: Hartree–Fock in quadruple zeta, MP2's correlation extrapolated from triple and quadruple zeta (both by PySCF), and Psi4's DLPNO-CCSD(T) less its local MP2 in triple zeta, with its normal cut-offs, but for a tight one on pairs and looser ones on triples. The bases are jun-cc-pV(n+d)Z for H, B to F and Al to Cl, cc-pwCVnZ for the d block, and aug-cc-pwCVnZ less its highest diffuse shell for the heavier p block, with core potentials from Cu on. The d block's outer cores and the heavier p block's d shells are correlated, and other cores are frozen. On 14 small reactions of ours, the local approximation was 0.014 eV (0.6% of their mean size) from canonical CCSD(T) on average, and at most 0.04 eV (3%), and bound every complex a little too weakly.", "charges_and_bond_orders": "Charges, Wiberg's bond orders (both in intrinsic atomic orbitals) and frontier levels are ωB97M-V's in SMD. Atoms are numbered by their lines in that point's own structure, and angles are in degrees.", "free_energies": "A free energy adds to each method's energy the zero-point and thermal terms of a rigid rotor and harmonic oscillator, with Grimme's free-rotor entropy for soft modes, at 1 mol/L. Each state is the lowest arrangement that was found for it, with no symmetry number or entropy of conformers, so values are for one bond. Changes of conformer and of hydrogen bonds, the moves of protons away from an intermediate's centre or within the reactants' and products' complexes, and a metal's uptake of water are all taken to be fast.", "barriers_and_rates": "The barrier is the largest rise in free energy along the path, from the separate reactants, their complex, or any intermediate that is reached before that rise's top. B3LYP-D4, with estimated thermal terms, judges which minima off the path are so reached. But where such a minimum seemed deep enough to raise the barrier, and its way in lay within about 30 kJ/mol of that top, ωB97M-V at 25 °C settles it for all methods. Every method's barrier is along the path that is lowest by ωB97M-V, which needn't be its own lowest. Rates are Eyring's, with no tunnelling or recrossing. The continuum is that of pure water at 25 °C at every temperature, which is a rough stand-in for a hot or concentrated bath, and its own entropy is counted in the energy. Bringing molecules together costs a gas's entropy here, so a barrier from the separate reactants probably grows too fast with temperature, by roughly 15 kJ/mol in 100 K, and these rates give no reliable activation energy."}, "known_errors": "These calculations missed their check against measurements, in every method. On 31 measured rates of molecules in water, ωB97M-V's barriers are 13 kJ/mol (17%) off on average, which is over a hundredfold in rate. It orders 49 of 53 clearly different pairs of molecules' rates rightly, but its differences are about as far off as the measured ones are large. Against 19 etch rates of Si, Ge and their compounds, each taken as one site's barrier, it's 27 kJ/mol (30%) off, and orders only 16 of 21 clear pairs rightly, so it doesn't predict selectivities. Its 22 activation energies are 30 kJ/mol (51%) too low on average. No molecule tested an oxidation, fluoride's attack on Si, or any bond of Si or Ge but Si–O, and nothing tested HfO₂, ZrO₂, a low-k film or any III–V compound but AlN. For Si–O bonds, ωB97M-V's barriers are 13 kJ/mol (19%) too high on average for four methylsiloxanes with H₃O⁺ and OH⁻, but 30 (30%) too low against six etch rates of silica. In our own tests, three new searches in place of the one, with an earlier and less thorough way of following them up, moved 102 barriers by 4 kJ/mol (6%) on average, 13 of them by over 10, and by at most 26. Converging and vibrating the structures again in a triple-zeta basis on every atom moved 21 smaller cases' barriers by 1.2 kJ/mol (1.4%) on average, and by at most 4. The forces leave out the grid's response. Adding it, on a finer grid, moved 34 structures' free energies by 0.3 kJ/mol on average (0.4% of a typical barrier), and by at most 3.", "separate_reactants": {"about": "The zero of every level is the cluster alone at 1 mol/L, and the etchant together with its waters at 1 mol/L, each in the continuum. The etchant's waters are arranged as in a further search, for forms with fewer hydrogen bonds, whose softer vibrations lower the free energy. ", "cluster": {"centre": "Si2", "centre's_charge": 1.97, "centre's_neighbours": [{"atoms": "Si2–O5", "group": "O(Si), which leaves", "length_ang": 1.618, "bond_order": 0.72, "charge": -1.03, "hydrogen_bonds_accepted": 0}, {"atoms": "Si2–O1", "group": "OH", "length_ang": 1.633, "bond_order": 0.75, "charge": -0.91, "hydrogen_bonds_accepted": 0, "angle_from_the_leaving_atom": 112}, {"atoms": "Si2–O3", "group": "OH", "length_ang": 1.638, "bond_order": 0.75, "charge": -0.92, "hydrogen_bonds_accepted": 0, "angle_from_the_leaving_atom": 105}, {"atoms": "Si2–O4", "group": "OH", "length_ang": 1.633, "bond_order": 0.75, "charge": -0.91, "hydrogen_bonds_accepted": 0, "angle_from_the_leaving_atom": 112}], "highest_filled_eV": -11.136, "lowest_empty_eV": 0.59}, "etchant_with_its_waters": {"molecules": "F⁻ + 4 H₂O", "highest_filled_eV": -11.175, "imaginary_modes_counted_as_real_per_cm": ["52i", "10i"]}}, "mechanism": "associative: the centre takes a new group, and the bond breaks afterwards", "lowest_path_found": [{"point": "the reactants' complex", "molecules": "Si₂H₆O₄ + F⁻ + 4 H₂O", "free_energy_at_25_C_kJ_per_mol": {"ωB97M-V": 25.0, "PBE0-D3(BJ)": 18.8, "r²SCAN-D4": 12.3, "LC-ωPBE-D3(BJ)": 31.5, "CCSD(T)": 31.8, "ωB97M-V in C-PCM": 13.6}, "energy_without_thermal_terms_by_ωB97M-V_kJ_per_mol": -67.2, "centre": "Si2", "centre's_charge": 1.93, "centre's_neighbours": [{"atoms": "Si2–O5", "group": "O(Si), which leaves", "length_ang": 1.627, "bond_order": 0.71, "charge": -1.02, "hydrogen_bonds_accepted": 0}, {"atoms": "Si2–O1", "group": "OH", "length_ang": 1.637, "bond_order": 0.75, "charge": -0.94, "hydrogen_bonds_accepted": 0, "angle_from_the_leaving_atom": 107}, {"atoms": "Si2–O3", "group": "OH", "length_ang": 1.628, "bond_order": 0.78, "charge": -0.96, "hydrogen_bonds_accepted": 0, "angle_from_the_leaving_atom": 108}, {"atoms": "Si2–O4", "group": "OH", "length_ang": 1.64, "bond_order": 0.74, "charge": -0.92, "hydrogen_bonds_accepted": 1, "angle_from_the_leaving_atom": 109}], "imaginary_modes_counted_as_real_per_cm": ["10i"]}, {"point": "saddle 1", "what": "Between the two ends of its descents, Si2–F7 forms.", "unstable_mode_per_cm": "163i", "that_mode_mostly_changes": ["Si2–F7"], "free_energy_at_25_C_kJ_per_mol": {"ωB97M-V": 51.7, "PBE0-D3(BJ)": 57.8, "r²SCAN-D4": 46.8, "LC-ωPBE-D3(BJ)": 62.5, "CCSD(T)": 60.3, "ωB97M-V in C-PCM": 47.0}, "energy_without_thermal_terms_by_ωB97M-V_kJ_per_mol": -41.3, "centre": "Si2", "centre's_charge": 1.9, "centre's_neighbours": [{"atoms": "Si2–O5", "group": "O(Si), which leaves", "length_ang": 1.666, "bond_order": 0.64, "charge": -1.03, "hydrogen_bonds_accepted": 0}, {"atoms": "Si2–O1", "group": "OH", "length_ang": 1.656, "bond_order": 0.71, "charge": -0.9, "hydrogen_bonds_accepted": 1, "angle_from_the_leaving_atom": 99}, {"atoms": "Si2–O3", "group": "OH", "length_ang": 1.65, "bond_order": 0.74, "charge": -0.91, "hydrogen_bonds_accepted": 0, "angle_from_the_leaving_atom": 99}, {"atoms": "Si2–O4", "group": "OH", "length_ang": 1.664, "bond_order": 0.7, "charge": -0.88, "hydrogen_bonds_accepted": 1, "angle_from_the_leaving_atom": 97}, {"atoms": "Si2–F7", "group": "F", "length_ang": 2.193, "bond_order": 0.23, "charge": -0.68, "hydrogen_bonds_accepted": 2, "angle_from_the_leaving_atom": 177}]}, {"point": "intermediate 1", "what": "an adduct", "molecules": "Si₂H₆O₄F⁻ + 4 H₂O", "free_energy_at_25_C_kJ_per_mol": {"ωB97M-V": 36.9, "PBE0-D3(BJ)": 39.7, "r²SCAN-D4": 31.2, "LC-ωPBE-D3(BJ)": 45.9, "CCSD(T)": 41.0, "ωB97M-V in C-PCM": 27.4}, "energy_without_thermal_terms_by_ωB97M-V_kJ_per_mol": -61.6, "centre": "Si2", "centre's_charge": 1.9, "centre's_neighbours": [{"atoms": "Si2–O5", "group": "O(Si), which leaves", "length_ang": 1.754, "bond_order": 0.53, "charge": -1.03, "hydrogen_bonds_accepted": 1}, {"atoms": "Si2–O1", "group": "OH", "length_ang": 1.686, "bond_order": 0.67, "charge": -0.89, "hydrogen_bonds_accepted": 1, "angle_from_the_leaving_atom": 92}, {"atoms": "Si2–O3", "group": "OH", "length_ang": 1.693, "bond_order": 0.66, "charge": -0.88, "hydrogen_bonds_accepted": 1, "angle_from_the_leaving_atom": 90}, {"atoms": "Si2–O4", "group": "OH", "length_ang": 1.682, "bond_order": 0.69, "charge": -0.92, "hydrogen_bonds_accepted": 0, "angle_from_the_leaving_atom": 91}, {"atoms": "Si2–F7", "group": "F", "length_ang": 1.742, "bond_order": 0.47, "charge": -0.67, "hydrogen_bonds_accepted": 0, "angle_from_the_leaving_atom": 179}]}, {"point": "saddle 2", "what": "Between the two ends of its descents, Si2–O5 breaks.", "unstable_mode_per_cm": "98i", "that_mode_mostly_changes": ["Si2–O5"], "free_energy_at_25_C_kJ_per_mol": {"ωB97M-V": 73.2, "PBE0-D3(BJ)": 72.5, "r²SCAN-D4": 61.5, "LC-ωPBE-D3(BJ)": 84.6, "CCSD(T)": 78.3, "ωB97M-V in C-PCM": 64.2}, "energy_without_thermal_terms_by_ωB97M-V_kJ_per_mol": -20.7, "centre": "Si2", "centre's_charge": 1.95, "centre's_neighbours": [{"atoms": "Si2–O5", "group": "O(Si), which leaves", "length_ang": 2.378, "bond_order": 0.2, "charge": -1.05, "hydrogen_bonds_accepted": 2}, {"atoms": "Si2–O1", "group": "OH", "length_ang": 1.643, "bond_order": 0.75, "charge": -0.9, "hydrogen_bonds_accepted": 0, "angle_from_the_leaving_atom": 84}, {"atoms": "Si2–O3", "group": "OH", "length_ang": 1.64, "bond_order": 0.74, "charge": -0.91, "hydrogen_bonds_accepted": 1, "angle_from_the_leaving_atom": 85}, {"atoms": "Si2–O4", "group": "OH", "length_ang": 1.645, "bond_order": 0.74, "charge": -0.91, "hydrogen_bonds_accepted": 0, "angle_from_the_leaving_atom": 81}, {"atoms": "Si2–F7", "group": "F", "length_ang": 1.64, "bond_order": 0.56, "charge": -0.62, "hydrogen_bonds_accepted": 0, "angle_from_the_leaving_atom": 176}]}, {"point": "the products' complex", "molecules": "SiH₃O₃F + SiH₃O⁻ + 4 H₂O", "free_energy_at_25_C_kJ_per_mol": {"ωB97M-V": 42.7, "PBE0-D3(BJ)": 31.1, "r²SCAN-D4": 23.4, "LC-ωPBE-D3(BJ)": 49.7, "CCSD(T)": 44.0, "ωB97M-V in C-PCM": 30.5}, "energy_without_thermal_terms_by_ωB97M-V_kJ_per_mol": -43.0, "centre": "Si2", "centre's_charge": 1.98, "centre's_neighbours": [{"atoms": "Si2–O5", "group": "O(Si), which leaves", "length_ang": 3.602, "bond_order": 0, "charge": -1.02, "hydrogen_bonds_accepted": 3}, {"atoms": "Si2–O1", "group": "OH", "length_ang": 1.613, "bond_order": 0.81, "charge": -0.96, "hydrogen_bonds_accepted": 0}, {"atoms": "Si2–O3", "group": "OH", "length_ang": 1.631, "bond_order": 0.75, "charge": -0.93, "hydrogen_bonds_accepted": 1}, {"atoms": "Si2–O4", "group": "OH", "length_ang": 1.623, "bond_order": 0.78, "charge": -0.95, "hydrogen_bonds_accepted": 0}, {"atoms": "Si2–F7", "group": "F", "length_ang": 1.618, "bond_order": 0.6, "charge": -0.6, "hydrogen_bonds_accepted": 0}]}], "barrier": {"at_25_C_kJ_per_mol": {"ωB97M-V": 73.2, "PBE0-D3(BJ)": 72.5, "r²SCAN-D4": 61.5, "LC-ωPBE-D3(BJ)": 84.6, "CCSD(T)": 78.3, "ωB97M-V in C-PCM": 64.2}, "range_over_the_methods_kJ_per_mol": 23.1, "that_range_as_percent_of_ωB97M-V's_barrier": 32, "by_ωB97M-V_it_runs": "from the separate reactants to saddle 2", "its_parts_by_ωB97M-V_kJ_per_mol": {"energy_in_a_vacuum": -114.9, "the_continuum": 94.2, "zero_point_energy": 21.0, "thermal_enthalpy": -10.5, "minus_T_times_entropy": 83.3}, "the_same_rise_by_the_structures'_B3LYP-D4_kJ_per_mol": 85.1}, "rates": [{"celsius": 25, "barrier_by_ωB97M-V_kJ_per_mol": 73.2, "log10_of_the_rate_per_second_with_1_mol_per_L_of_etchant": {"ωB97M-V": 0.0, "PBE0-D3(BJ)": 0.1, "r²SCAN-D4": 2.0, "LC-ωPBE-D3(BJ)": -2.0, "CCSD(T)": -0.9, "ωB97M-V in C-PCM": 1.5}, "log10_of_the_dilute_rate_constant_from_the_separate_reactants_by_ωB97M-V_L_per_mol_s": 0.0}, {"celsius": 80, "barrier_by_ωB97M-V_kJ_per_mol": 87.3, "log10_of_the_rate_per_second_with_1_mol_per_L_of_etchant": {"ωB97M-V": -0.1, "PBE0-D3(BJ)": 0.1, "r²SCAN-D4": 1.7, "LC-ωPBE-D3(BJ)": -1.7, "CCSD(T)": -0.8, "ωB97M-V in C-PCM": 1.3}}], "net_reaction": {"about": "That bond's reaction with the neutral reagent, between separate molecules in the continuum with no explicit water, each at 1 mol/L but for water, which is pure. Against eight measured equilibria, ωB97M-V's net reactions are 28 kJ/mol (109%) too favourable for the four in which HF replaces a borate's OH, and 6 (47%) off on average for the rest. Against the NBS tables (Wagman et al., J. Phys. Chem. Ref. Data 11, Suppl. 2, 1982), ωB97M-V in SMD hydrates a lone HF 14 kJ/mol (43%) too weakly, and a water 4 kJ/mol (16%) too strongly, which by itself makes the side with HF too high.", "smiles": "F + O[Si](O)(O)O[SiH3] >> O[SiH3] + O[Si](O)(O)F", "free_energy_at_25_C_kJ_per_mol": {"ωB97M-V": -29.5, "PBE0-D3(BJ)": -27.8, "r²SCAN-D4": -32.4, "LC-ωPBE-D3(BJ)": -26.5, "CCSD(T)": -28.0, "ωB97M-V in C-PCM": -26.4}, "energy_without_thermal_terms_by_ωB97M-V_kJ_per_mol": -22.8}, "starts_in_the_search": 9475, "series": ["Si–OSiH₃, with OH or F on the centre, in which what changes is the number of F groups on the centre", "Si–OSiH₃, with OH or OSiH₃ on the centre, in which what changes is the number of OSiH₃ groups on the centre", "Si(OH)₂–OSiH₃, with OH or O⁻ on the centre, in which what changes is the number of O⁻ groups on the centre", "Si(OH)₃ bound to another Si through O, in which what changes is the group that leaves", "Si–OSiH₃, with OH or CH₃ on the centre, in which what changes is the number of CH₃ groups on the centre", "Si–OSiH₃, with OH or H on the centre, in which what changes is the number of H groups on the centre", "Si–OSiH₃, with OH or NH₂ on the centre, in which what changes is the number of NH₂ groups on the centre", "Si(OH)₃ bound to SiH₃ through a bridge, in which what changes is the bridge", "Si(OH)₃–OSiH₃ with each etchant"], "structures_ang": {"the separate cluster": ["O -1.291 1.929 0.038", "Si -0.788 0.436 0.470", "O 0.247 0.451 1.739", "O -2.203 -0.311 0.795", "O 0.019 -0.307 -0.720", "Si 1.414 -0.958 -1.309", "H -0.630 2.605 -0.171", "H -0.037 0.858 2.571", "H -2.192 -1.245 1.052", "H 2.207 0.100 -1.977", "H 2.203 -1.549 -0.201", "H 1.050 -2.008 -2.287"], "the reactants' complex": ["O -0.610 1.820 0.599", "Si 0.705 0.898 0.285", "O 0.816 -0.403 1.257", "O 0.653 0.459 -1.295", "O 2.012 1.832 0.541", "Si 2.875 2.724 1.620", "F -1.269 -1.851 1.303", "O 1.381 -2.044 -1.905", "O -2.752 0.128 0.586", "O -1.145 -2.722 -1.173", "O -2.027 -0.165 -2.118", "H -1.472 1.335 0.625", "H 0.012 -1.015 1.302", "H 1.024 -0.437 -1.531", "H 4.129 3.152 0.959", "H 3.194 1.910 2.819", "H 2.095 3.917 2.031", "H 2.026 -2.420 -1.287", "H 0.500 -2.407 -1.617", "H -3.552 0.244 1.119", "H -2.282 -0.684 0.939", "H -1.191 -2.465 -0.213", "H -1.541 -1.946 -1.626", "H -2.469 -0.011 -1.256", "H -1.113 0.151 -1.961"], "saddle 1": ["O -0.961 0.582 0.439", "Si 0.510 0.320 1.153", "O 0.587 0.348 2.801", "O 1.629 -0.601 0.335", "O 1.208 1.798 0.830", "Si 0.818 3.189 0.064", "F -0.295 -1.680 1.554", "O -2.854 -1.198 1.512", "O 1.956 0.057 -2.332", "O -0.783 -2.790 -0.901", "O -0.842 -0.265 -2.280", "H -1.709 0.005 0.708", "H 0.266 -0.478 3.193", "H 1.451 -1.552 0.405", "H 2.004 4.079 0.101", "H -0.315 3.877 0.736", "H 0.447 2.943 -1.353", "H -1.953 -1.586 1.645", "H -3.274 -1.764 0.847", "H 1.951 -0.196 -1.380", "H 2.441 -0.653 -2.779", "H -0.618 -2.448 0.005", "H -0.819 -1.979 -1.452", "H -0.963 0.148 -1.400", "H 0.120 -0.154 -2.450"], "intermediate 1": ["O 0.082 -0.616 -1.775", "Si 1.338 -0.078 -0.788", "O 1.113 1.335 0.118", "O 2.826 -0.860 -0.759", "O 0.785 -1.040 0.570", "Si 1.551 -1.552 1.920", "F 1.875 0.894 -2.131", "O -1.767 1.290 -2.455", "O -0.997 1.659 1.789", "O -2.943 0.719 0.034", "O -1.818 -1.844 0.115", "H -0.547 -1.214 -1.332", "H 1.325 2.143 -0.371", "H 3.446 -0.524 -1.422", "H 0.521 -1.831 2.954", "H 2.317 -2.805 1.688", "H 2.487 -0.528 2.455", "H -1.337 2.158 -2.479", "H -1.034 0.647 -2.294", "H -0.898 1.035 2.523", "H -0.198 1.516 1.220", "H -2.589 0.993 -0.843", "H -2.302 1.092 0.683", "H -2.302 -0.984 0.101", "H -0.936 -1.608 0.476"], "saddle 2": ["O 0.483 -2.823 -1.214", "Si 1.241 -1.365 -1.188", "O 0.482 -0.108 -1.918", "O 2.339 -1.014 -0.015", "O -0.247 -0.924 0.614", "Si -0.636 -1.811 1.911", "F 2.342 -1.697 -2.357", "O 0.311 1.698 1.163", "O -2.043 2.748 0.273", "O -2.034 0.219 -0.967", "O 1.616 2.357 -1.246", "H -0.290 -2.905 -0.637", "H -0.452 0.100 -1.652", "H 1.924 -0.719 0.810", "H -1.760 -1.208 2.686", "H -1.066 -3.192 1.525", "H 0.509 -1.975 2.859", "H 0.864 1.982 0.402", "H 0.121 0.739 0.982", "H -2.678 2.815 1.002", "H -1.199 2.433 0.692", "H -2.160 1.126 -0.610", "H -1.528 -0.253 -0.249", "H 2.581 2.269 -1.261", "H 1.280 1.505 -1.605"], "the products' complex": ["O -1.982 -0.102 0.215", "Si -1.631 -1.636 0.567", "O -0.542 -2.285 -0.459", "O -1.192 -1.897 2.107", "O -0.229 1.285 -1.006", "Si -0.498 2.799 -1.509", "F -3.004 -2.480 0.426", "O 0.016 -0.800 -2.579", "O 0.554 -0.121 3.062", "O 2.183 -2.011 0.367", "O 1.643 0.713 0.727", "H -1.291 0.485 -0.274", "H -0.351 -1.798 -1.316", "H -0.542 -1.251 2.506", "H -0.386 2.930 -2.994", "H 0.478 3.766 -0.921", "H -1.861 3.286 -1.137", "H 0.946 -0.915 -2.827", "H -0.018 0.062 -2.058", "H 0.964 0.268 2.245", "H 0.098 0.616 3.495", "H 2.107 -1.039 0.487", "H 1.276 -2.268 0.110", "H 0.947 0.982 0.045", "H 2.315 1.410 0.720"]}, "run_times": ["search by a learned potential (OrbMol-v2) plus a model of solvation (25 atoms): 763 s on 32 vCPUs (AMD EPYC).", "convergence of saddles, with the descents to their ends, by B3LYP-D4 in C-PCM water, in PySCF, 2 runs (25 atoms): 607 to 611 s each on 8 vCPUs (Intel Xeon).", "relaxation of the lowest candidates by B3LYP-D4 in C-PCM water, in PySCF, 3 runs (25 atoms): 297 to 460 s each on 8 vCPUs (AMD EPYC, Intel Xeon).", "vibrations by B3LYP-D4 in C-PCM water, in PySCF, 5 runs (25 atoms): 604 to 747 s each on 16 vCPUs (AMD EPYC, Intel Xeon).", "search by a learned potential (OrbMol-v2) plus a model of solvation, 2 runs (12 to 13 atoms): 74 to 417 s each on 16 vCPUs (AMD EPYC).", "relaxation of the lowest candidates by B3LYP-D4 in C-PCM water, in PySCF, 5 runs (2 to 13 atoms): 12 to 195 s each on 4 vCPUs (AMD EPYC).", "vibrations by B3LYP-D4 in C-PCM water, in PySCF, 5 runs (2 to 13 atoms): 7 to 177 s each on 4 vCPUs (AMD EPYC).", "search by a learned potential (OrbMol-v2) plus a model of solvation, 3 runs (2 to 8 atoms): 11 to 142 s each on 4 vCPUs (AMD EPYC).", "def2-TZVPD single points in PySCF, in four functionals in SMD water, and in ωB97M-V also in C-PCM and a vacuum, 10 runs (2 to 25 atoms): 11 to 877 s each on 4 vCPUs (AMD EPYC, Intel Xeon)."]}